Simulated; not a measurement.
{"formula": "Eu2H3I", "space_group": "P-3m1", "property": "Bader charges", "method": {"name": "r²SCAN, with Bader's analysis of the density", "program": "our DFT code", "known_error": "In our tests on over 100 crystals, our DFT code's and VASP's mean charges of an element differed by 0.01 e in the median, and by about 0.3 e at most, in perchlorates, where our DFT code's match a calculation with all the electrons."}, "notes": ["A Bader charge is not an oxidation state: in a salt it's usually smaller, and in an alloy it also counts how the atoms share the space.", "Our own script averages the atoms' charges, and gives any maximum of the density on a bond between two like atoms of a non-metal or metalloid to those atoms.", "The values leave out spin–orbit coupling.", "The remaining notes are on the crystal's structure and ground state.", "r²SCAN can make the volume of a compound of divalent Eu 5% too small.", "r²SCAN puts europium's filled 4f states too high, so the real gap may be much wider than r²SCAN's.", "r²SCAN can choose the wrong magnetic order, or give one to a crystal that really has none."], "caution": "The crystal's structure or ground state is in some doubt; see the notes after the results.", "structure": {"cell": {"a": 4.133, "c": 7.502}, "sites": [["Eu", "2d", "1/3", "2/3", 0.1777], ["H", "1a", 0, 0, 0], ["H", "2d", "1/3", "2/3", 0.8593], ["I", "1b", 0, 0, 0.5]], "relaxed_in": "r²SCAN", "starting_structure": "a calculated one, made by putting other elements into a structure from the Materials Project or the Crystallography Open Database and relaxing it with the learned potential PET-OMat"}, "values": {"mean_charges_e": {"Eu": 1.42, "H": -0.69, "I": -0.76}, "mean_basin_volumes_Å3": {"Eu": 20.0, "H": 10.0, "I": 41.1}}, "ground_state": {"method": "r²SCAN", "program": "our DFT code", "energy_above_hull_meV_per_atom": 1, "magnetic_order": "ferromagnetic", "kind_of_order_is_decided_in_this_method": false}, "notes_on_the_results": {"notes": ["The remaining notes are on the crystal's structure and ground state.", "The magnetic order is undecided, since the lowest states are too close to rank with confidence.", "The gap depends on the order: in r²SCAN and on the same k-points, another state, with opposed spins and no net moment, has a gap that is 0.24 eV wider."]}, "run_times": {"this_property": ["Our DFT code, r²SCAN single point with Bader charges (6 atoms, 450 k-points, spin-polarised): 42 s on 4 vCPUs (Intel Xeon)."]}}